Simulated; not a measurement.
{"formula": "Nb2Ru3Sn", "space_group": "Cmmm", "property": "Bader charges", "method": {"name": "r²SCAN, with Bader's analysis of the density", "program": "our DFT code", "known_error": "In our tests on over 100 crystals, our DFT code's and VASP's mean charges of an element differed by 0.01 e in the median, and by about 0.3 e at most, in perchlorates, where our DFT code's match a calculation with all the electrons."}, "notes": ["Sites are numbered by element in the order of the structure's list, and are given only where an element's atoms differ by 0.05 e or more.", "A Bader charge is not an oxidation state: in a salt it's usually smaller, and in an alloy it also counts how the atoms share the space.", "Our own script averages the atoms' charges, and gives any maximum of the density on a bond between two like atoms of a non-metal or metalloid to those atoms.", "Electrons between the atoms, as in an electride, count as an atom's unless the density has a maximum there.", "The values leave out spin–orbit coupling."], "structure": {"cell": {"a": 4.359, "b": 13.069, "c": 3.369}, "sites": [["Nb", "4i", 0, 0.3321, 0], ["Ru", "2c", 0.5, 0, 0.5], ["Ru", "4j", 0, 0.1696, 0.5], ["Sn", "2a", 0, 0, 0]], "relaxed_in": "r²SCAN", "starting_structure": "a calculated one from the Alexandria database"}, "values": {"mean_charges_e": {"Nb": 1.22, "Ru": -0.94, "Sn": 0.38}, "charges_of_unlike_sites_e": {"Ru1": -0.87, "Ru2": -0.97}, "mean_basin_volumes_Å3": {"Nb": 13.1, "Ru": 17.9, "Sn": 16.0}}, "ground_state": {"method": "r²SCAN", "program": "our DFT code", "energy_above_hull_meV_per_atom": 116, "magnetic_order": "none"}, "run_times": {"this_property": ["Our DFT code, r²SCAN single point with Bader charges (6 atoms, 972 k-points): 29 s on 4 vCPUs (AMD EPYC)."]}}